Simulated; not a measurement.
{"formula": "BiSnIrO6", "space_group": "P-31c", "property": "plasma frequency and Fermi velocity", "method": {"name": "r²SCAN", "program": "The DFT code and BoltzTraP2 26.3.1", "known_error": "In our tests on 28 metals, its plasma frequencies missed the measured ones by 13% in the median and were mostly too high, most of all in the magnets Fe and FeSn, at 1.7 and 2.6 times the measured."}, "notes": ["BoltzTraP2 interpolated the bands from 1814 irreducible k-points. The sums over the Fermi surface are at 300 K, without spin–orbit coupling. The plasma frequency is Drude's, unscreened. All electrons are taken to have one mean free path λ, which isn't calculated. Correlations that make electrons heavier are left out.", "These are the figures of the magnetic order that is given, and can change much with that order.", "The remaining notes are on the crystal's structure and ground state.", "Without a U, r²SCAN can turn an insulating oxide or halide with moments into a metal.", "The magnetic orders were compared without spin–orbit coupling, which is strong on Ir, and can change which is lowest.", "r²SCAN can give a metal moments that are too large, or that the real one lacks, and can choose the wrong order."], "values": {"plasma_frequency_eV": 1.28, "rms_fermi_velocity_1e5_m_per_s": 1.53, "resistivity_times_mean_free_path_1e-16_ohm_m2": 50.7, "spin_polarisation_of_current_percent": -96}, "structure": {"cell": {"a": 5.34, "c": 9.727}, "sites": [["Bi", "2b", 0, 0, 0], ["Sn", "2c", "1/3", "2/3", 0.25], ["Ir", "2d", "2/3", "1/3", 0.25], ["O", "12i", 0.0148, 0.3715, 0.6389]], "relaxed_in": "r²SCAN", "starting_structure": "a calculated one from the Alexandria database"}, "ground_state": {"method": "r²SCAN", "program": "dft", "energy_above_hull_meV_per_atom": 72, "magnetic_order": "ferromagnetic"}, "notes_on_the_results": {"notes": ["The resistivity times λ is 48.7 × 10⁻¹⁶ Ω m² in the ab plane and 55.1 along c, with a harmonic mean of 50.7.", "The mean plasma frequency is 0.18 eV for the majority spin and 1.27 eV for the minority spin, which add in squares. In these sums the two spins have 0.01 and 0.35 states per eV and atom, with root-mean-square velocities of 1.23 and 1.53 × 10⁵ m/s. With one relaxation time, the current's spin polarisation is 96%, in favour of the minority spin."]}, "run_times": {"this_property": ["r²SCAN single point with band energies, 10 runs (18 atoms, 360 k-points, spin-polarised): from 48 s (bands at 95 k-points) to 82 s (bands at 605 k-points) on 16 vCPUs (AMD EPYC), summing to 11 min.", "BoltzTraP2, band interpolation and Boltzmann transport, 4 runs (18 atoms, 8 bands): from 4 s (242 irreducible k-points) to 16 s (1,814 irreducible k-points) on 4 vCPUs (AMD EPYC), summing to 30 s.", "Together these used 2.9 vCPU-hours."]}}